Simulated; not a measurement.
{"title": "Diffusion of Pd through ordered Ti₂CN, by Ti vacancies", "series": ["Guests in ordered Ti₂CN, on the Ti site", "Pd in conducting nitrides, on a metal's site"], "method": "Plane-wave PAW DFT in our DFT code, in a neutral periodic cell of the ideal crystal, of fixed size, at 0 K, with no zero-point energy or spin–orbit coupling. The learned potential PET-OMat-S 1.0 proposed starting structures, and gives none of the values. r²SCAN relaxed them with quicker settings: a 2×2×2 k-mesh, a smearing of 0.2 eV, coarser grids, larger cores for a host's late metals, and plane waves that fade out around 390 eV. r²SCAN's energies are single points at those structures, on a 6×6×6 mesh (interpolated from a coarser one) with that cutoff at 510 eV and a search for lower electronic and magnetic states, and are extrapolated from a smearing of 0.1 eV to none. PBEsol, RPBE and optB86b-vdW gave single points on the coarse mesh, with spin only where r²SCAN has moments and with those structures stretched to each one's own lattice, and take r²SCAN's correction for the mesh.", "search": "The potential found 25 forms and tried 114 paths between them. r²SCAN then made 16 relaxations, screened the saddles that could matter by single points, and made 6 climbing-image elastic bands, from bent starts. No saddle's vibrations were calculated. The search allows one vacancy, within 5.4 Å of the guest, and at most one host atom on a wrong site, so it leaves out clusters of vacancies. This is diffusion through the perfect lattice, while in a real film grain boundaries are often much faster.", "definitions": "The migration barrier is the highest saddle of the lowest path found on which the guest can travel without end, over the defect's lowest form. The pair has to travel as a whole, so the vacancy must also get round the guest, or leave it and come back. A binding energy is positive where the two attract. The activation energies are the highest saddle over the lone guest on its site, with and without the cost of making the vacancy, and hold at low temperature while few guests are paired. But where a vacancy costs less than the binding energy, most guests on these sites are paired in equilibrium, so the one with equilibrium vacancies counts from the pair, and equals the migration barrier. Clusters aren't allowed for. A guest that prefers another sort of site has to pay that difference too. A removed host atom joins its own pure element (hexagonal close-packed Ti; diamond; N₂ gas), so energies for different sites aren't for one equilibrium. A relaxation volume is by how much the defect would swell the crystal at a fixed shape (which the bulk modulus also assumes), and directions are on the conventional cell's three axes.", "known_errors": "Against measurements, the main method's activation energies with equilibrium vacancies, taken at a pure element's chemical potential or midway between the two and not at these records' narrower limits, were 51% off on average (2.25 eV, and at worst 101% too high, for Mo in MoSi₂) for 10 cases in TiC, ZrC, NbC, NiAl, MoSi₂, TiSi₂, CoSi₂ and TiN, and 9 were too high. That misses our mark for the values. The other functionals erred alike. The cell's size and the search's limits explain a part. The rest, which wasn't tested, is probably that real samples are off stoichiometry, and diffuse by clusters of defects or along boundaries. So diffusion in a real film may be many decades faster. The barrier wasn't checked apart from the other terms. In tests, a final mesh 1.6 times as dense moved 9 barriers by 0.01 eV on average (0.4% of their size, and 0.03 eV at most), and 21 vacancies' formation energies by 0.03 eV on average (1.4% of their size, and 0.13 eV at most). Cells of twice the size moved 14 barriers by 0.09 eV on average (3.0% of their size, and 0.39 eV at most), and 12 vacancies' formation energies by 0.07 eV on average (2.3% of their size, and 0.29 eV at most). VASP in our DFT code's place moved 7 barriers by 0.01 eV on average (0.3% of their size, and 0.02 eV at most), and 4 vacancies' formation energies by 0.01 eV on average (0.3% of their size, and 0.02 eV at most). The search can miss a lower path or form. Of 53 routes that a test searched again, twice as hard and with other potentials, 4 ended with a saddle or a resting form over 0.1 eV lower, and 2 with one that much higher, by up to 23% of the barrier. Binding energies are less sure in proportion. The denser mesh moved 7 of them by 0.03 eV on average (9% of their size, and 0.06 eV at most), and the larger cells moved 10 by 0.04 eV (10%, and 0.14 eV at most).", "host": {"name": "ordered Ti₂CN", "structure": "rock salt with C and N in the γ-LiFeO₂ order, as a model of the random alloy", "space_group": "I4_1/amd (141)", "r²SCAN lattice constants, Å": [4.272, 4.272, 8.582], "r²SCAN bulk modulus, GPa": 280, "supercell": "128 sites, at least 12.08 Å from their images", "formation energy, eV per atom": {"r²SCAN": -1.54, "PBEsol": -1.47, "RPBE": -1.24, "optB86b-vdW": -1.49}, "r²SCAN mean Bader charges, e": {"Ti": 1.83, "C": -1.9, "N": -1.76}}, "values": {"migration barrier, eV": {"r²SCAN": 3.73, "PBEsol": 3.82, "RPBE": 3.48, "optB86b-vdW": 3.75}, "vacancy's formation energy, eV": {"against pure Ti": {"r²SCAN": 5.65, "PBEsol": 6.03, "RPBE": 5.2, "optB86b-vdW": 5.8}}, "activation energy with equilibrium vacancies, eV": {"against pure Ti": {"r²SCAN": 9.11, "PBEsol": 9.61, "RPBE": 8.43, "optB86b-vdW": 9.29}}, "binding energy of the lowest pair, eV": {"r²SCAN": 0.26, "PBEsol": 0.25, "RPBE": 0.25, "optB86b-vdW": 0.26}, "activation energy at a fixed concentration of vacancies, eV": {"r²SCAN": 3.46, "PBEsol": 3.58, "RPBE": 3.23, "optB86b-vdW": 3.5}, "r²SCAN binding energy of a pair 5.22 Å apart, partly with the quicker settings, eV": 0.02, "the path's highest hop that moves the guest": {"in which": "the guest moves 2.78 Å", "its top over the lowest pair, eV": {"r²SCAN": 1.63, "PBEsol": 1.71, "RPBE": 1.49, "optB86b-vdW": 1.66}}, "directions": "That barrier is for travel in all three dimensions.", "agreement": "r²SCAN, PBEsol, RPBE and optB86b-vdW put the migration barrier from 3.48 to 3.82 eV, a spread of 9% of r²SCAN's value."}, "rates": {"about": "Each is log₁₀ of a rate in s⁻¹, as ν exp(−E/kT) with that functional's energy. ν is 6.5 THz, the frequency in a sine-shaped well of the limiting hop's r²SCAN height, length and mass. That leaves out the entropy and the number of equivalent hops, which can add two or more decades, and an error of 0.1 eV is 0.75 decades at 400 °C.", "one pair's passages over the highest saddle": {"100 °C": {"r²SCAN": -37.5, "PBEsol": -38.8, "RPBE": -34.1, "optB86b-vdW": -37.9}, "400 °C": {"r²SCAN": -15.1, "PBEsol": -15.8, "RPBE": -13.2, "optB86b-vdW": -15.3}, "800 °C": {"r²SCAN": -4.7, "PBEsol": -5.1, "RPBE": -3.5, "optB86b-vdW": -4.8}}}, "the lowest form, in r²SCAN": {"form": "The guest is on a site of Ti, 0.1 Å from its centre. Empty site: Ti (4.1 Å from the guest).", "guest's nearest atoms' distances, Å": {"C": [2.08, 2.15, 2.15], "N": [2.33, 2.35, 2.35]}, "guest's Bader charge, e": 0.43, "guest's Bader volume, Å³": 12.8, "guest's moment, μB": 0.0, "relaxation volume, Å³": 1.4, "atoms around the guest (x y z from it, Å)": "C 0.00 0.00 2.08; C 0.00 -2.15 -0.10; C 0.00 2.15 -0.10; N 0.00 0.00 -2.33; N -2.34 0.00 -0.18; N 2.34 0.00 -0.18; Ti 0.00 -2.10 2.04; Ti 0.00 2.10 2.04; Ti -2.11 0.00 2.08; Ti 2.11 0.00 2.08; Ti -2.15 2.07 -0.15; Ti -2.15 -2.07 -0.15; Ti 2.15 -2.07 -0.15; Ti 2.15 2.07 -0.15; Ti 0.00 -2.10 -2.25; Ti 0.00 2.10 -2.25; Ti -2.15 0.00 -2.29; Ti 2.15 0.00 -2.29"}, "the highest saddle, in r²SCAN": {"on a hop in which": "an atom of Ti moves 2.85 Å", "that atom's nearest atoms' distances, Å": {"N": [1.83, 2.27], "C": [1.94, 2.1]}, "guest's nearest atoms' distances, Å": {"C": [2.05, 2.12, 2.2], "N": [2.14, 2.34], "Ti": [2.48]}, "guest's Bader charge, e": 0.32, "guest's Bader volume, Å³": 12.8, "guest's moment, μB": 0.0, "relaxation volume, Å³": 7.8, "atoms around the guest (x y z from it, Å)": "C 0.29 -0.07 2.03; C 0.28 2.10 -0.20; N -2.12 -0.08 -0.24; C 0.31 -2.16 -0.28; N 0.30 -0.18 -2.31; Ti 1.95 -1.11 -1.06; N 2.73 0.16 0.00; Ti -1.91 -0.09 1.97; Ti -1.90 2.04 -0.24; Ti 0.28 2.07 1.92; Ti 0.35 -2.19 1.87; Ti -1.90 -2.19 -0.25; Ti -1.88 -0.10 -2.36; Ti 0.34 1.97 -2.31; Ti 2.44 -0.09 1.97; Ti 2.44 2.08 -0.24; N -1.88 2.05 1.93; Ti 0.17 -2.32 -2.48; N -1.86 -2.20 1.92"}, "path": {"about": "Energies here are r²SCAN's with the quicker settings, over form A, which is the lowest with the final ones. These hops can be repeated without end, and each round advances the guest by 2.15 Å along [0 0 1] on average.", "forms": {"A": {"energy, eV": 0.0, "form": "The guest is on a site of Ti, 0.1 Å from its centre. Empty site: Ti (4.1 Å from the guest)."}, "B": {"energy, eV": 0.07, "form": "The guest is on a site of Ti, 0.27 Å from its centre. Empty site: Ti (2.8 Å from the guest)."}, "C": {"energy, eV": 0.26, "form": "The guest is on a site of Ti, 0.19 Å from its centre. Empty site: Ti (2.9 Å from the guest)."}, "D": {"energy, eV": 0.38, "form": "The guest is on a site of Ti, 0.11 Å from its centre. Empty site: Ti (3.0 Å from the guest)."}}, "hops": [{"from": "B", "to": "C", "in which": "an atom of Ti moves 2.85 Å", "top, eV": 3.19}, {"from": "C", "to": "D", "in which": "an atom of Ti moves 2.85 Å", "top, eV": 3.68}, {"from": "D", "to": "D", "in which": "the guest moves 2.95 Å", "top, eV": 1.47}, {"from": "D", "to": "C", "in which": "an atom of Ti moves 2.85 Å", "top, eV": 3.68}, {"from": "C", "to": "C", "in which": "the guest moves 2.78 Å", "top, eV": 1.6}, {"from": "C", "to": "B", "in which": "an atom of Ti moves 2.85 Å", "top, eV": 3.19}]}, "run_times": ["r²SCAN relaxation of the perfect supercell, in our DFT code (128 atoms): 63 s on 16 vCPUs (AMD EPYC).", "r²SCAN single points at the full cutoff, on the fine mesh with a search for lower electronic states, and on the coarse mesh, in our DFT code, 2 runs (127 to 128 atoms): 909 to 1,407 s each on 16 vCPUs (AMD EPYC).", "single points in PBEsol, RPBE, optB86b-vdW, in our DFT code, 2 runs (127 to 128 atoms): 143 to 156 s each on 8 vCPUs (AMD EPYC).", "relaxations of a reference crystal or molecule in each functional, in our DFT code, 10 runs (1 to 8 atoms): 5 to 119 s each on 8 vCPUs (AMD EPYC, Intel Xeon).", "a search for forms and paths with the learned potential PET-OMat-S 1.0, which only proposes structures (127 atoms): 994 s on 8 vCPUs (Intel Xeon).", "a stretch of the search for the lowest path, which is many r²SCAN relaxations and elastic bands, in our DFT code (127 atoms): 203 s on one H100.", "r²SCAN single points at the full cutoff, on the fine mesh with a search for lower electronic states, and on the coarse mesh, in our DFT code, 7 runs (127 to 128 atoms): 41 to 72 s each on one H100.", "single points in PBEsol, RPBE, optB86b-vdW, in our DFT code, 2 runs (127 to 128 atoms): 12 to 35 s each on one H100.", "a search for single sites' forms with the learned potential PET-OMat-S 1.0, which only proposes structures, 2 runs (127 to 128 atoms): 79 to 212 s each on 4 vCPUs (AMD EPYC, Intel Xeon).", "r²SCAN relaxations of one site, in our DFT code, 2 runs (127 to 128 atoms): 86 to 420 s each on 8 vCPUs (AMD EPYC, AMD EPYC 9755)."]}